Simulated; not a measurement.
{"formula": "Yb2In3Ga", "space_group": "P3m1", "property": "Bader charges", "method": {"name": "r²SCAN, with Bader's analysis of the density", "program": "our DFT code", "known_error": "In our tests on over 100 crystals, our DFT code's and VASP's mean charges of an element differed by 0.01 e in the median, and by about 0.3 e at most, in perchlorates, where our DFT code's match a calculation with all the electrons."}, "notes": ["Sites are numbered by element in the order of the structure's list, and are given only where an element's atoms differ by 0.05 e or more.", "A Bader charge is not an oxidation state: in a salt it's usually smaller, and in an alloy it also counts how the atoms share the space.", "Our own script averages the atoms' charges, and gives any maximum of the density on a bond between two like atoms of a non-metal or metalloid to those atoms.", "Electrons between the atoms, as in an electride, count as an atom's unless the density has a maximum there.", "The values leave out spin–orbit coupling.", "The remaining notes are on the crystal's structure and ground state.", "r²SCAN binds trivalent Yb too weakly, by about 0.6 eV for each Yb atom beyond its usual error, and divalent YbCl₂ by 0.4, in our tests against measurement. It also puts Yb's filled 4f levels too high, which narrows the gap of a compound of divalent Yb or closes it."], "caution": "The crystal's structure or ground state is in some doubt; see the notes after the results.", "structure": {"cell": {"a": 4.781, "c": 7.495}, "sites": [["Yb", "1a", 0, 0, 0], ["Yb", "1a", 0, 0, 0.4852], ["In", "1b", "1/3", "2/3", 0.212], ["In", "1b", "1/3", "2/3", 0.7936], ["In", "1c", "2/3", "1/3", 0.6949], ["Ga", "1c", "2/3", "1/3", 0.3001]], "relaxed_in": "r²SCAN", "starting_structure": "a calculated one from the Open Quantum Materials Database"}, "values": {"mean_charges_e": {"Yb": 1.28, "In": -0.61, "Ga": -0.72}, "charges_of_unlike_sites_e": {"In1": -0.59, "In2": -0.66, "In3": -0.59}, "mean_basin_volumes_Å3": {"Yb": 18.4, "In": 28.8, "Ga": 25.2}}, "ground_state": {"method": "r²SCAN", "program": "our DFT code", "energy_above_hull_meV_per_atom": 25, "magnetic_order": "none"}, "notes_on_the_results": {"notes": ["The remaining notes are on the crystal's structure and ground state.", "Spin–orbit coupling takes the ground state's density of states at the Fermi level from 0.30 to 1.52 per eV per atom. So large a change may come from a sharp peak, and is then unreliable."]}, "run_times": {"this_property": ["Our DFT code, r²SCAN single point with Bader charges (6 atoms, 756 k-points): 52 s on 4 vCPUs (Intel Xeon)."]}}